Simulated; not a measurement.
{"formula": "LiCaGaP2", "space_group": "C2/m", "property": "effective masses", "method": {"name": "r²SCAN without spin–orbit coupling or phonons, as the bare bands' conductivity masses, averaged over each edge's carriers at 300 K", "program": "The DFT code and BoltzTraP2 26.3.1", "known_error": "In our tests against HSE06 with spin–orbit coupling, r²SCAN's mean masses were 8% off for the electrons of 12 semiconductors and 13% off for the holes of nine, which were mostly too light."}, "notes": ["A carrier's mass is the harmonic mean over directions.", "The distance to the next band is the least at one k-point, among the states within 0.1 eV of the edge.", "Coordinates of k are in the reciprocal axes of the conventional cell.", "The remaining notes are on the crystal's structure and ground state.", "The gap in r²SCAN is typically 20 to 30% too narrow, by our tests."], "structure": {"cell": {"a": 13.402, "b": 3.956, "c": 9.644, "beta": 127.67}, "sites": [["Li", "4i", 0.149, 0, 0.4209], ["Ca", "4i", 0.294, 0, 0.8598], ["Ga", "4i", 0.4602, 0, 0.313], ["P", "4i", 0.0722, 0, 0.8569], ["P", "4i", 0.3325, 0, 0.4104]], "relaxed_in": "r²SCAN", "starting_structure": "a calculated one from the Alexandria database"}, "values": {"electron_mass_mₑ": 0.37, "electron_masses_by_direction_mₑ": {"along b": 0.13, "at 14° from the normal to the ab plane": 2.3, "at 14° from a": 3.8}, "electron_density_of_states_mass_mₑ": 1.2, "effective_density_of_conduction_states_at_300_K_per_cm3": 3.5e+19, "conduction_bottom_at": "zone-boundary point k = (1, 0, 0)", "distance_to_the_next_conduction_band_eV": 0.48, "hole_mass_mₑ": 0.43, "hole_masses_by_direction_mₑ": {"along b": 0.19, "at 11° from the normal to the ab plane": 0.66, "at 11° from a": 6.6}, "hole_density_of_states_mass_mₑ": 1.2, "effective_density_of_valence_states_at_300_K_per_cm3": 3.1e+19, "valence_top_at": "Γ", "distance_to_the_next_valence_band_eV": 0.11}, "ground_state": {"method": "r²SCAN", "program": "dft", "energy_above_hull_meV_per_atom": 39, "magnetic_order": "none"}, "run_times": {"this_property": ["r²SCAN single point with band energies, 2 runs (10 atoms, 48 k-points): 10 s (bands at 1 k-point) and 20 s (bands at 88 k-points) on 4 vCPUs (Intel Xeon).", "r²SCAN single point with band energies, 4 runs (10 atoms, 48 k-points): from 8 s (bands at 256 k-points) to 13 s (bands at 320 k-points) on 16 vCPUs (Intel Xeon), summing to 41 s.", "BoltzTraP2, band interpolation and Boltzmann transport (10 atoms, 6 bands, 597 irreducible k-points): 6 s on 4 vCPUs (AMD EPYC).", "Together these used 13 vCPU-minutes."]}}